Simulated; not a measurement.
{"formula": "Pr2Ir2O7", "space_group": "Fd-3m", "property": "phonon-limited electrical resistivity", "method": {"name": "An attempt at harmonic phonons and their coupling to each spin's electrons by linear response in PBEsol, without spin–orbit coupling", "program": "our DFT code", "known_error": "It leaves out magnons and disorder of the spins, and in our tests it gave 0.24 to 0.79 times the measured resistivities of seven magnets that are ordered at 300 K, and Fe's current a polarisation of 21%, against 77% measured in a film (arXiv:2412.20531), but no crystal in those tests has 4f moments."}, "notes": ["It's in PBEsol since we don't run r²SCAN's linear response on magnets.", "The remaining notes are on the crystal's structure and ground state.", "Pr is calculated as trivalent, with its 4f electrons held in the core, so their moment and levels are left out. Its PAW file is pslibrary's, regenerated with an added f projector that was set by agreement with VASP.", "Without a U, r²SCAN can turn an insulating oxide or halide with moments into a metal.", "r²SCAN can give a metal moments that are too large, or that the real one lacks, and can choose the wrong order."], "caution": "The crystal's structure or ground state is in some doubt; see the notes after the results.", "values": {"resistivity_300K_microohm_cm": null}, "structure": {"origin_choice": 2, "cell": {"a": 10.446}, "sites": [["Pr", "16c", 0, 0, 0], ["Ir", "16d", 0.5, 0.5, 0.5], ["O", "8a", 0.125, 0.125, 0.125], ["O", "48f", 0.4201, 0.125, 0.125]], "relaxed_in": "r²SCAN", "starting_structure": "a calculated one from the Materials Project"}, "ground_state": {"method": "r²SCAN", "program": "our DFT code", "energy_above_hull_meV_per_atom": 13, "magnetic_order_without_4f_moments": "antiferromagnetic", "kind_of_order_is_decided_in_this_method": false}, "notes_on_the_results": {"notes": ["No value is given. PBEsol loses its moments, so the response would be of another state than the ground state's. Either state may be the real one.", "The remaining notes are on the crystal's structure and ground state.", "The magnetic order is undecided, since the lowest states are too close to rank with confidence.", "The ground state leaves out spin–orbit coupling, which is strong on Ir, and can change or remove the moments, and with them the order and any gap.", "A further run with spin–orbit coupling ended with markedly other moments than the ground state's, which may or may not be the coupling's doing."]}, "run_times": {"this_property": ["Our DFT code, PBEsol single point (44 atoms, 3×3×3 k-mesh, spin-polarised): 75 s on 4 vCPUs (AMD EPYC).", "Our DFT code, PBEsol single point, 2 runs (44 atoms, spin-polarised): 1.8 min (3×3×3 k-mesh) and 4.0 min (150 k-points) on 16 vCPUs.", "Our DFT code, PBEsol relaxation, 2 runs (44 atoms): 53 s (150 k-points, 2 steps) and 8.2 min (64 k-points, spin-polarised, 6 steps) on 16 vCPUs (Intel Xeon).", "Together these used 4.0 vCPU-hours."]}}